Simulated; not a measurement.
{"formula": "MgV2O4", "space_group": "I4_1/a", "property": "core-level binding energy in X-ray photoemission", "of": {"line": "Mg 2p3/2"}, "method": {"name": "HSE06 without the valence electrons' spin–orbit coupling, with a core electron taken out of one atom in a supercell of 56 atoms, and the valence electrons relaxed (ΔSCF)", "program": "dft", "known_error": "In our tests without moments, this calculation in HSE06 missed 25 measured lines of B to Ti by 0.45 eV on average, mostly on the low side."}, "notes": ["The spins were started in the crystal's antiferromagnetic order, but without its U.", "Counted from the valence band's top, an energy tells as much of that top as of the atom's charge, and a spectrum that is counted from the Fermi level would lie higher.", "The energies are the calculation's own, with no measured line to set their scale. In the supercell, the DFT code's search for a lower state of the electrons was off. Satellites, vibrations and surfaces are left out.", "The remaining notes are on the crystal's structure and ground state.", "In our tests on oxides, the gap in r²SCAN with a U missed measured ones by 0.5 eV on average, and was about as often too wide as too narrow.", "r²SCAN+U can choose the wrong magnetic order, or give one to a crystal that really has none.", "With a U, an order of the d orbitals can distort a crystal far more than it really does."], "structure": {"origin_choice": 2, "cell": {"a": 5.991, "c": 8.342}, "sites": [["Mg", "4a", 0, 0.25, 0.125], ["V", "8d", 0, 0, 0.5], ["O", "16f", 0.0083, 0.0189, 0.7396]], "relaxed_in": "r²SCAN+U (U = 1 eV on V)", "starting_structure": "a measured one from the Crystallography Open Database"}, "values": {"binding_energy_from_the_valence_band_top_eV": 48.58, "counted_from": "the valence band's top"}, "ground_state": {"method": "r²SCAN+U", "program": "dft", "energy_above_hull_meV_per_atom": 0, "magnetic_order": "antiferromagnetic"}, "notes_on_the_results": {"notes": ["The same calculation in plain r²SCAN gives 51.20 eV. Part of that difference is the core's own, and alike in all of the element's crystals.", "The hole leaves the supercell charged. The DFT code adds 0.47 eV for its periodic images, with the electrons' permittivity of 5.1 to 5.7 that it gives in PBEsol+U.", "The remaining notes are on the crystal's structure and ground state.", "The crystal's relaxation began in space group Fd-3m with 14 atoms in the primitive cell, and didn't keep that symmetry."]}, "run_times": {"this_property": ["HSE06 single point (28 atoms, 32 k-points, spin-polarised): 7.1 min on 16 vCPUs (Intel Xeon).", "PBEsol+U DFPT permittivity and Born charges with their ground state (28 atoms, 64 k-points, 64-point k-mesh for the field's response in a reduced basis, spin-polarised): 6.0 min on 16 vCPUs (AMD EPYC).", "pydefect, image-charge correction: 2 s on 4 vCPUs (AMD EPYC).", "HSE06 ΔSCF core-level binding energy from a ground state and a core-hole run (56 atoms, 16 k-points, spin-polarised): 2.2 h on 32 vCPUs (AMD EPYC).", "r²SCAN+U single point (28 atoms, 32 k-points, spin-polarised): 14 s on 4 vCPUs (AMD EPYC).", "r²SCAN single point (28 atoms, 32 k-points, spin-polarised): 44 s on 4 vCPUs (AMD EPYC).", "r²SCAN ΔSCF core-level binding energy from a ground state and a core-hole run (56 atoms, 16 k-points, spin-polarised): 1.9 min on 16 vCPUs (AMD EPYC).", "Together these used 75 vCPU-hours."]}}